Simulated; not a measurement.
{"formula": "Sr3LaZn4", "space_group": "P4/mmm", "property": "magnetic ground state among collinear orders", "method": {"name": "r²SCAN", "program": "dft", "known_error": "On metals with no moment on V to Ni or in an f shell in our tests, it told rightly whether a magnet has a net moment or is an antiferromagnet in 4 of 7, gave moments to 7 of 18 that have no magnetic order, and made weak magnets' moments several times too large. Its competing phases and elements may have used any of our builds. Put on one zero, their energies agreed within 0.13 meV per atom in nine of ten, but about one magnetic run in fifty ended in another state."}, "notes": ["The moments are spins alone, and a site's is that within a sphere whose radius is about 0.4 of its atom's shortest bond.", "The polarisation is averaged over about 0.1 eV."], "caution": "Some of these results are doubtful; see the notes after them.", "structure": {"cell": {"a": 3.848, "c": 15.394}, "sites": [["Sr", "1a", 0, 0, 0], ["Sr", "2g", 0, 0, 0.2534], ["La", "1b", 0, 0, 0.5], ["Zn", "2h", 0.5, 0.5, 0.1249], ["Zn", "2h", 0.5, 0.5, 0.3868]], "relaxed_in": "r²SCAN", "starting_structure": "a calculated one from the Alexandria database"}, "values": {"magnetic_order": "ferromagnetic", "kind_of_order_is_decided_in_this_method": false, "net_moment_μB_per_formula_unit": 0.31, "magnetisation_T": 0.016, "site_moments_μB": {"La": 0.12}, "spin_polarisation_at_fermi_level_percent": 4, "list_of_orders": [{"order": "parallel spins", "energy_meV_per_magnetic_atom": 0}, {"order": "no moments", "energy_meV_per_magnetic_atom": 14.4}]}, "ground_state": {"method": "r²SCAN", "program": "dft", "energy_above_hull_meV_per_atom": 42}, "notes_on_the_results": {"notes": ["By their coarse meshes of k-points, the list's energies can be several meV off.", "The magnetic order is undecided, since a rougher run with opposed spins, which are slight within the atomic spheres, ended near or below parallel spins and wasn't followed up. The values are for the lowest of the other states. DFT often gives a metal weak moments that the real one lacks, so this one's may not be real.", "No state is clearly lower than this one, of those found from five collinear starts. The list's distances and energies, per La, are from rougher runs with fewer k-points, on the structure relaxed from parallel spins. With the full k-points, and relaxed only where that promised a gain, the best other state lies 16.2 meV per La higher. One rougher run, whose opposed spins are slight within the atomic spheres, ended 0.8 meV per La above parallel spins, and isn't counted among the other states. So parallel spins may lead by less or not at all."]}}